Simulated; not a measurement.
{"formula": "CsYGeCl6", "space_group": "P312", "property": "effective masses", "method": {"name": "r²SCAN+rVV10 without spin–orbit coupling or phonons, as the bare bands' conductivity masses, averaged over each edge's carriers at 300 K", "program": "The DFT code and BoltzTraP2 26.3.1", "known_error": "We have no test on bands as narrow as its holes', whose masses depend strongly on the functional, and whose real carriers often hop as small polarons, while in our tests the electrons' masses of 12 semiconductors were 8% off HSE06's."}, "notes": ["A carrier's mass is the harmonic mean over directions.", "The distance to the next band is the least at one k-point, among the states within 0.1 eV of the edge.", "Values are capped at 50 mₑ. A heavier mass is only rough, and the interpolation's noise can make it far too light.", "Coordinates of k are in the reciprocal axes of the conventional cell.", "The remaining notes are on the crystal's structure and ground state.", "The gap of a halide in r²SCAN+rVV10 is typically 25 to 35% too narrow, by our tests."], "structure": {"cell": {"a": 6.913, "c": 7.523}, "sites": [["Cs", "1a", 0, 0, 0], ["Y", "1d", "1/3", "2/3", 0.5], ["Ge", "1f", "2/3", "1/3", 0.5], ["Cl", "6l", 0.0023, 0.3766, 0.2983]], "relaxed_in": "r²SCAN+rVV10", "starting_structure": "a calculated one from the Alexandria database"}, "values": {"electron_mass_mₑ": 2.2, "electron_masses_by_direction_mₑ": {"in the ab plane": 2.0, "along c": 2.9}, "electron_density_of_states_mass_mₑ": 2.9, "effective_density_of_conduction_states_at_300_K_per_cm3": 1.2e+20, "conduction_bottom_at": "near k = (0.67, −0.33, 0.25)", "distance_to_the_next_conduction_band_eV": 0.2, "hole_mass_mₑ": 17, "hole_masses_by_direction_mₑ": {"in the ab plane": 13, "along c": "over 50"}, "hole_density_of_states_mass_mₑ": 15, "effective_density_of_valence_states_at_300_K_per_cm3": 1.5e+21, "valence_top_at": "near k = (0.33, 0.33, 0.45)", "distance_to_the_next_valence_band_eV": 1.34}, "ground_state": {"method": "r²SCAN+rVV10", "program": "dft", "energy_above_hull_meV_per_atom": 63, "magnetic_order": "none"}, "notes_on_the_results": {"notes": ["Holes, whose edge lies at a point near k = (0.33, 0.33, 0.45): 12.7 mₑ in the ab plane and 53 along c, with a harmonic mean of 17.0. Their density-of-states mass, with all bands and valleys, is 15.4 mₑ. At the edge's own wavevector, the next band lies 1.48 eV lower. Among the states within 0.1 eV of the edge, that vertical distance falls to about 1.34 eV."]}, "run_times": {"this_property": ["r²SCAN+rVV10 single point with band energies, 3 runs (9 atoms, 48 k-points): from 13 s (bands at 2 k-points) to 22 s (bands at 11 k-points) on 4 vCPUs (Intel Xeon), summing to 57 s.", "r²SCAN+rVV10 single point with band energies, 3 runs (9 atoms, 48 k-points): from 9 s (bands at 180 k-points) to 29 s (bands at 320 k-points) on 16 vCPUs, summing to 53 s.", "BoltzTraP2, band interpolation and Boltzmann transport (9 atoms, 5 bands, 192 irreducible k-points): 6 s on 4 vCPUs (AMD EPYC).", "Together these used 18 vCPU-minutes."]}}